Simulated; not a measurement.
{"formula": "CsICl2", "space_group": "R-3m", "property": "dielectric response", "method": {"name": "r²SCAN perturbation theory for the field, and r²SCAN+rVV10 finite displacements for the vibrations, at 0 K", "program": "dft", "known_error": "In our tests against measurements, in r²SCAN, electronic permittivities of main-group and closed-shell compounds were typically 4% too high (65 crystals), and static ones under 20 were 4% off (85, mostly measured at room temperature)."}, "notes": ["The indices and the reflectance, at normal incidence, hold well below the gap and above the vibrations, and the polarisability is by Clausius and Mossotti's relation. A single permittivity is a mean over directions, and the single index and the reflectance follow from the mean electronic permittivity. The principal indices are listed lowest first, and the birefringence is their spread.", "Tensors have x along a and y in the plane of a and b, and a Born tensor is that of the atom at its site's listed position, with a row for each direction of the field.", "The listed frequencies are harmonic, at Γ and transverse, with each degenerate set given once. Stability away from Γ wasn't calculated.", "The values leave out spin–orbit coupling.", "The remaining notes are on the crystal's structure and ground state.", "The gap of a halide in r²SCAN+rVV10 is typically 25 to 35% too narrow, by our tests."], "structure": {"cell": {"a": 6.219, "c": 12.279}, "sites": [["Cs", "3a", 0, 0, 0], ["I", "3b", 0, 0, 0.5], ["Cl", "6c", 0, 0, 0.2919]], "relaxed_in": "r²SCAN+rVV10", "starting_structure": "a measured one from the Crystallography Open Database"}, "values": {"static_permittivity": 6.96, "electronic_permittivity": 3.36, "ionic_permittivity": 3.6, "refractive_index": 1.83, "principal_refractive_indices": [1.662, 1.662, 2.136], "birefringence": 0.474, "reflectance_below_the_gap": 0.087, "electronic_polarisability_Å3_per_formula_unit": 14.4, "static_permittivity_tensor": [[4.96, 0, 0], [0, 4.96, 0], [0, 0, 11.0]], "electronic_permittivity_tensor": [[2.76, 0, 0], [0, 2.76, 0], [0, 0, 4.56]], "born_charges_e": [{"site": "Cs", "mean": 1.42, "tensor": [[1.44, 0, 0], [0, 1.44, 0], [0, 0, 1.36]]}, {"site": "I", "mean": 1.19, "tensor": [[-0.16, 0, 0], [0, -0.16, 0], [0, 0, 3.88]]}, {"site": "Cl", "mean": -1.3, "tensor": [[-0.64, 0, 0], [0, -0.64, 0], [0, 0, -2.62]]}], "infrared_active_frequencies_cm-1": [55, 65, 127, 216], "permittivity_that_each_adds": [0.85, 1.19, 0.27, 1.28], "other_optical_frequencies_cm-1": [102, 265], "highest_polar_longitudinal_frequency_cm-1": 294}, "measured": ["Measured: refractive index 1.611 (at 589 nm, in the basal plane, grain immersion in white light)."], "ground_state": {"method": "r²SCAN+rVV10", "program": "dft", "energy_above_hull_meV_per_atom": 0, "magnetic_order": "none"}, "notes_on_the_results": {"notes": ["Of the 3.60 that the ions add to the mean permittivity, 1.28 comes from the vibration at 216 cm⁻¹ (kinetic energy 65% Cl and 35% I), 1.19 from that at 65 cm⁻¹ (59% Cs and 34% I) and 0.85 from that at 55 cm⁻¹ (60% Cs, 26% I and 14% Cl). The polar vibrations' mean frequency, weighted by what each adds and taken over inverse squares, is 77 cm⁻¹.", "The lowest optical vibration's kinetic energy is 60% Cs, 26% I and 14% Cl, and the highest one's 100% Cl.", "The structure's symmetry forbids piezoelectricity."]}, "run_times": {"this_property": ["r²SCAN+rVV10 finite-difference Γ-point phonons with their ground state (4 atoms, 5×5×5 k-mesh): 18 s on 16 vCPUs (Intel Xeon).", "r²SCAN DFPT permittivity and Born charges with their ground state (4 atoms, 5×5×5 k-mesh, further k-points of its own for the field's response): 13 s on 4 vCPUs (AMD EPYC).", "Together these used 5.7 vCPU-minutes."]}}